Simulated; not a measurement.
{"formula": "InGaTeO6", "space_group": "P-31c", "property": "lattice thermal conductivity", "of": {"temperature_K": 300}, "method": {"name": "the phonons' Boltzmann equation with three-phonon, four-phonon and isotope scattering, and wave-like tunnelling between branches, on forces from r²SCAN", "program": "The DFT code, phono3py 4.13 and FourPhonon 1.3, with our own scripts for the force constants", "known_error": "In our test of r²SCAN near 300 K on 44 crystals that are bonded in three dimensions, it lay typically 13% above single crystals' measured values and 50% above polycrystals', and one in ten was off by a factor of 2."}, "notes": ["The conductivity is a mean over directions, for the perfect lattice as it is at 0 K, whether or not that survives to this temperature.", "The force constants were fitted to the forces in 78 randomly displaced supercells, with Born charges found by perturbation theory with r²SCAN.", "The strongest bonds set the cubic forces' share, which says little of a loosely held atom.", "The carriers' medians are weighted by the heat that each mode carries, and that of the free path needn't be the product of the other two. These medians follow whichever modes still carry the heat, so more scattering can raise them.", "Branches are counted from the lowest at each wavevector.", "The phonons' mesh has 405 wavevectors, and a listed mode's share of the heat is that of all its equivalent wavevectors together. The modes nearest Γ also stand for the longer waves that the mesh misses, so their shares, and those of the lowest frequencies, depend on the mesh.", "Tunnelling between branches is in the conductivity, and is left out of the shares of the heat and of the medians.", "The crystal is taken as perfectly ordered, and any mixing of its elements on one kind of site, as in a solid solution, would usually lower the conductivity, and greatly if their masses differ widely.", "Wavevectors q are in the reciprocal axes of the conventional cell.", "The values leave out spin–orbit coupling.", "The remaining notes are on the crystal's structure and ground state.", "The gap of an oxide of Zn, Cd, In or tetravalent Sn in r²SCAN is often half the real one."], "values": {"conductivity_W_per_m_K": 14, "conductivity_by_axis_W_per_m_K": {"a": 14, "b": 14, "c": 13}, "isotopically_pure_conductivity_W_per_m_K": 14, "conductivity_in_100_nm_grains_W_per_m_K": 7.8, "conductivity_by_axis_within_one_100_nm_grain_W_per_m_K": {"a": 8.0, "b": 8.0, "c": 7.4}, "frequency_below_which_heat_is_carried_in_100_nm_grains_cm-1": {"50%": 97, "90%": 239}, "percent_of_heat_by_the_lowest_three_branches_in_100_nm_grains": 56, "lattice_thermal_diffusivity_mm2_per_s": 5.3, "isochoric_heat_capacity_MJ_per_m3_K": 2.64, "heat_carriers": {"median_free_path_nm": 69, "median_speed_km_per_s": 3.3, "median_lifetime_ps": 19, "percent_of_heat_capacity_that_carries_half_the_heat": 1.1}, "frequency_below_which_heat_is_carried_cm-1": {"50%": 75, "90%": 174}, "percent_of_heat_by_frequency_cm-1": {"0 to 50": 19, "50 to 75": 30, "75 to 100": 22, "100 to 125": 12, "125 to 150": 4, "150 to 175": 3, "175 to 200": 2, "200 to 225": 1, "225 to 250": 2, "over 250": 5}, "percent_of_heat_by_branch": {"1": 24, "2": 19, "3": 26, "4": 6, "5": 9, "6": 2, "7 to 54": 14}, "modes_that_carry_the_most_heat": [{"branch": 3, "at": "q = (1/9, 0, 0)", "equivalent_wavevectors": 6, "frequency_cm-1": 59, "speed_km_per_s": 6.8, "lifetime_ps": 47, "percent_of_heat": 8.9}, {"branch": 1, "at": "q = (1/9, 0, 1/5)", "equivalent_wavevectors": 12, "frequency_cm-1": 37, "speed_km_per_s": 3.3, "lifetime_ps": 85, "percent_of_heat": 6.2}, {"branch": 3, "at": "q = (1/9, 0, 1/5)", "equivalent_wavevectors": 12, "frequency_cm-1": 72, "speed_km_per_s": 6.3, "lifetime_ps": 22, "percent_of_heat": 6.0}, {"branch": 3, "at": "q = (0, 0, 1/5)", "equivalent_wavevectors": 2, "frequency_cm-1": 42, "speed_km_per_s": 5.6, "lifetime_ps": 94, "percent_of_heat": 3.8}, {"branch": 2, "at": "q = (1/9, 0, 1/5)", "equivalent_wavevectors": 12, "frequency_cm-1": 40, "speed_km_per_s": 3.6, "lifetime_ps": 36, "percent_of_heat": 3.1}, {"branch": 1, "at": "q = (1/9, 0, 0)", "equivalent_wavevectors": 6, "frequency_cm-1": 29, "speed_km_per_s": 3.4, "lifetime_ps": 64, "percent_of_heat": 3.0}, {"branch": 2, "at": "q = (1/9, 0, 0)", "equivalent_wavevectors": 6, "frequency_cm-1": 32, "speed_km_per_s": 3.8, "lifetime_ps": 36, "percent_of_heat": 2.2}, {"branch": 1, "at": "q = (1/9, 0, 2/5)", "equivalent_wavevectors": 12, "frequency_cm-1": 55, "speed_km_per_s": 3.0, "lifetime_ps": 43, "percent_of_heat": 2.1}], "heat_capacity_weighted_anharmonic_linewidth_percent_of_frequency": 1.1, "cubic_forces_at_classical_thermal_displacements_percent_of_harmonic": 13, "four_phonon_percent_of_heat_carrying_phonons_scattering": 3, "tunnelling_percent_of_conductivity": 3}, "structure": {"cell": {"a": 5.081, "c": 9.195}, "sites": [["In", "2b", 0, 0, 0], ["Ga", "2c", "1/3", "2/3", 0.25], ["Te", "2d", "2/3", "1/3", 0.25], ["O", "12i", 0.0073, 0.36, 0.6351]], "relaxed_in": "r²SCAN", "starting_structure": "a calculated one from the Alexandria database"}, "ground_state": {"method": "r²SCAN", "program": "dft", "energy_above_hull_meV_per_atom": 14, "magnetic_order": "none"}, "notes_on_the_results": {"notes": ["The conductivity would be 3% higher without four-phonon scattering, and 1% higher in the relaxation-time approximation.", "Our own correction for the longest sound waves, which phono3py's mesh samples poorly, gives 14% of the conductivity.", "The grains' walls are taken to scatter every phonon. The conductivity in grains includes 0.36 W/(m K) of tunnelling, which was calculated again with the walls' scattering added to the modes' widths. The values by axis within one grain include tunnelling.", "By the fitted force constants, the lowest optical mode at Γ is 107 cm⁻¹, moving the atoms mostly perpendicular to c, with 44% of its kinetic energy on Te, 28% on Ga and 28% on O; and the lowest mode of the waves that double the cell, at A, is 63 cm⁻¹, moving the atoms mostly perpendicular to c, with 32% of its kinetic energy on Te, 26% on In, 23% on O and 19% on Ga. A mode can be low because its atoms are heavy, so these shares needn't show which atom is held most loosely.", "A separate calculation of its harmonic spectrum, by frozen waves, found no imaginary mode at its own wavevectors."]}, "run_times": {"this_property": ["Drawing of randomly displaced supercells: 2 s on 4 vCPUs (AMD EPYC).", "r²SCAN single point, 66 runs: from 7 s (72 atoms, 6 k-points) to 19 s (90 atoms, 2×2×2 k-mesh) on 16 vCPUs (AMD EPYC), summing to 14 min.", "r²SCAN single point, 16 runs (54 atoms): from 17 s (6 k-points) to 21 s (2×2×2 k-mesh) on 4 vCPUs (AMD EPYC), summing to 5.0 min.", "r²SCAN DFPT permittivity and Born charges with their ground state (18 atoms, 75 k-points, further k-points of its own for the field's response): 33 s on 16 vCPUs (AMD EPYC).", "phono3py and FourPhonon, phonon Boltzmann transport with three-phonon scattering and randomly sampled four-phonon processes, after a fit of force constants to given forces (18 atoms, 405 three-phonon q-points): 3.6 min on 16 vCPUs (AMD EPYC).", "Together these used 5.1 vCPU-hours."]}}